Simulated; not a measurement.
{"formula": "ScOCl", "space_group": "Pmmn", "property": "point defect", "of": {"defect": "F on O's site"}, "method": {"name": "HSE06 supercell at one k-point, with the atoms held where r²SCAN+rVV10 left them after a search in PBEsol, and corrected for its size", "program": "VASP 6.6.1, with our DFT code for the band gap and the permittivities, and pydefect 0.10.1 for the correction"}, "notes": ["Charges from +1 to −3 were calculated, in a supercell of 48 atoms whose images lie 10.5 Å apart. There, at one mean-value k-point, away from Γ, VASP relaxed 21 defect structures with PBEsol, and then, with r²SCAN+rVV10, the best at each charge that the defect held. A relaxation stops, often at its first step in the second functional, once it is predicted to gain under 4 meV more in the first or 8 meV in the second, and that gain is counted. One that runs out of steps may have up to 50 meV left. The size correction (after Kumagai and Oba) uses a static permittivity of 4.5 to 12.5 by axis.", "Only the nearest neighbours are listed, so longer bonds may be left out.", "The remaining notes are on the crystal's structure and ground state.", "The gap in r²SCAN+rVV10 is typically 20 to 30% too narrow, by our tests."], "caution": "Some of these results are doubtful; see the notes after them.", "values": {"host_band_gap_eV": 6.0, "stable_charges": [1, -1], "further_charges_may_be_stable": true, "transition_levels": [{"charges": "+1/-1", "above_valence_band_eV": 5.22, "below_conduction_band_eV": 0.78}]}, "structure": {"origin_choice": 2, "cell": {"a": 3.46, "b": 3.941, "c": 8.097}, "sites": [["Sc", "2a", 0.25, 0.25, 0.1162], ["O", "2b", 0.25, 0.75, 0.0384], ["Cl", "2b", 0.25, 0.75, 0.6606]], "relaxed_in": "r²SCAN+rVV10", "starting_structure": "a calculated one from the Materials Cloud three-dimensional crystals database, as copied in the data set Massive Atomic Diversity"}, "ground_state": {"method": "r²SCAN+rVV10", "program": "our DFT code", "energy_above_hull_meV_per_atom": 18, "magnetic_order": "none"}, "notes_on_the_results": {"notes": ["VASP then ran HSE06 on five of the defect's structures and on the perfect cell, with the atoms held. Those are the states that were stable in r²SCAN or might become so, and the hybrid hasn't tested any other charge. The valence-band top is the perfect cell's highest level, moved by r²SCAN's step from its k-point to the true top, and the gap of 6.0 eV is HSE06's by our DFT code.", "The study in r²SCAN has these doubts. A charge more negative than −1 would be unusual for this defect, and isn't counted. Its last electrons may be trapped on the host's atoms beside it. By this method an electron also traps itself in the perfect crystal, by 0.48 eV, so no more than the rest of its depth binds it to the defect. Whether a charge more negative than −1 is stable isn't known, since that turns on an energy that this method can't give. The hybrid ran only on its structures, so a level beside a charge of −2 isn't settled here either.", "As the Fermi level rises through the gap, the defect's charge seems to go from +1 to −1, then −2. (+1/−1) lies 5.22 eV above the valence-band top and 0.78 eV below the conduction-band bottom. It takes more than one electron at once, but there the charge 0 lies 0.06 eV higher, so near that a negative U isn't shown. (−1/−2) isn't settled, and came out 6.00 eV above the valence-band top and 0.00 eV below the conduction-band bottom.", "Counting from the valence-band top, the study from r²SCAN+rVV10's energies, in the same gap, has (+1/0) at 4.78 eV; (0/−1) unsettled at 5.35 eV; (−1/−2) at 5.74 eV. That study's energy at a charge of 0 isn't plain r²SCAN's, whose self-interaction tends to spread a carrier. The trapped electron's energy is taken from its orbital, as calculated in the same structure without that carrier. Not all of that study's levels are settled.", "At a charge of +1, it has 4 Sc at 2.16 to 2.34 Å, where O had 4 Sc at 2.07 to 2.14 Å. At a charge of −1, it has 3 Sc at 2.13 to 2.57 Å, where O had 4 Sc at 2.07 to 2.14 Å (of which 1 Sc is now 3.73 Å away), and lies 1.5 Å off the site. At a charge of −2, with one unpaired electron and 87% of the atoms' spin on four Sc, it has 2 Sc at 2.10 Å, where O had 4 Sc at 2.07 to 2.14 Å (of which 2 Sc are now 2.61 to 3.75 Å away), and lies 1.6 Å off the site.", "With self-interaction taken out, the study in r²SCAN traps an electron 1.22 eV from the conduction-band bottom, at a charge of 0. Methods can differ by half an eV or more on such a carrier, even on one structure.", "That near the conduction-band bottom, and at so high a charge, (−1/−2) may not lie in the gap at all, given the error of the correction for the cell's size.", "HSE06 often makes so wide a gap too narrow, by a few tenths of an eV or, in the widest, by over 2 eV, so levels may lie further from one edge or both than is given, and one just inside the true gap may be missed.", "The remaining notes are on the crystal's structure and ground state.", "The crystal lies 18 meV per atom above another structure of this formula, one built by analogy with a form of YOCl, in space group R-3m."], "on_the_method": {"known_error": "Twenty donors' levels were 0.13 eV from measured ones on average, but the eight deeper than 0.1 eV were 0.3 off and the worst 1.2."}}, "run_times": {"this_property": ["Our DFT code, r²SCAN single point, 2 runs (6 atoms): 5 s (80 k-points) and 8 s (336 k-points) on 4 vCPUs (AMD EPYC).", "Our DFT code, r²SCAN single point with band energies, 2 runs (6 atoms, 80 k-points): 5 s (bands at 4 k-points) and 9 s (bands at 127 k-points) on 4 vCPUs (AMD EPYC).", "Our DFT code, HSE06 single point with band energies (6 atoms, 64 k-points, bands at 3 k-points): 24 s on 16 vCPUs (Intel Xeon).", "Our DFT code, r²SCAN single point with band energies (6 atoms, 216 k-points, bands at 4 k-points): 6 s on 4 vCPUs (Intel Xeon).", "Our DFT code, r²SCAN DFPT Γ-point phonons, permittivity and Born charges with their ground state (6 atoms, 80 k-points, further k-points of its own for the field's response): 29 s on 4 vCPUs (Intel Xeon).", "pydefect, finite-size charge corrections, 33 runs: 1 to 3 s each on 4 vCPUs, summing to 62 s.", "Its runs, timed or not, include those on the perfect crystal, and the semilocal search for the defect's structures."]}}